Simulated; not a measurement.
{"formula": "ZnWO4", "space_group": "P2/c", "property": "core-level binding energy in X-ray photoemission", "of": {"line": "Zn 2p3/2"}, "method": {"name": "HSE06 without the valence electrons' spin–orbit coupling, with a core electron taken out of one atom in a supercell of 48 atoms, and the valence electrons relaxed (ΔSCF)", "program": "dft", "known_error": "In our tests without moments, this calculation in HSE06 put 15 measured lines of elements past Ti too low by 0.4 to 2.8 eV, so only differences between one element's crystals should be set against measurements."}, "notes": ["The hole leaves the supercell charged. The DFT code adds 0.53 eV for its periodic images, with the electrons' permittivity of 4.6 to 5.3 that it gives in r²SCAN.", "Counted from the valence band's top, an energy tells as much of that top as of the atom's charge, and a spectrum that is counted from the Fermi level would lie higher.", "The energies are the calculation's own, with no measured line to set their scale. In the supercell, the DFT code's search for a lower state of the electrons was off. Satellites, vibrations and surfaces are left out.", "The remaining notes are on the crystal's structure and ground state.", "In a wide-gap oxide of Ti, V, Nb, Ta, Mo or W, the gap in r²SCAN is typically 0 to 15% below the measured edge of absorption, by our tests."], "caution": "The crystal's structure or ground state is in some doubt; see the notes after the results.", "structure": {"cell": {"a": 4.675, "b": 5.725, "c": 4.912, "beta": 90.56}, "sites": [["Zn", "2e", 0, 0.1795, 0.25], ["W", "2f", 0.5, 0.683, 0.25], ["O", "4g", 0.2438, 0.124, 0.5969], ["O", "4g", 0.2832, 0.394, 0.0635]], "relaxed_in": "r²SCAN", "starting_structure": "a measured one from the Crystallography Open Database"}, "values": {"binding_energy_from_the_valence_band_top_eV": 1015.92, "counted_from": "the valence band's top"}, "ground_state": {"method": "r²SCAN", "program": "dft", "energy_above_hull_meV_per_atom": 0, "magnetic_order": "none"}, "notes_on_the_results": {"notes": ["The same calculation in plain r²SCAN gives 1021.98 eV. Part of that difference is the core's own, and alike in all of the element's crystals.", "The remaining notes are on the crystal's structure and ground state.", "Learned potentials relaxed some other structures of this formula and put them higher, and DFT didn't calculate them, so one may still be lower."]}, "run_times": {"this_property": ["HSE06 single point (12 atoms, 32 k-points): 10 s on 16 vCPUs (AMD EPYC).", "r²SCAN DFPT permittivity and Born charges with their ground state (12 atoms, 72 k-points, further k-points of its own for the field's response): 13 s on 4 vCPUs (Intel Xeon 6975P-C).", "pydefect, image-charge correction: 2 s on 4 vCPUs (AMD EPYC).", "HSE06 ΔSCF core-level binding energy from a ground state and a spin-polarised core-hole run (48 atoms, 2×2×2 k-mesh): 7.3 min on 16 vCPUs (AMD EPYC).", "r²SCAN single point (12 atoms, 32 k-points): 4 s on 4 vCPUs (AMD EPYC).", "r²SCAN ΔSCF core-level binding energy from a ground state and a spin-polarised core-hole run (48 atoms, 2×2×2 k-mesh): 30 s on 16 vCPUs (AMD EPYC).", "Together these used 2.1 vCPU-hours."]}}